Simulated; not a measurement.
{"formula": "Sc12RuAl3", "space_group": "P4/mmm", "property": "magnetic ordering temperature, exchange couplings and magnons", "method": {"name": "r²SCAN linear response, with a classical Monte Carlo", "program": "The DFT code and UppASD 6.0.2"}, "notes": ["The spins are turned slightly, with all the electrons free to relax, and the energy is mapped on E = −Σ J e·e over pairs of unit vectors, so a positive J favours parallel spins.", "The response is on a k-mesh of 363 points, with 172 empty bands and a smearing of 0.1 eV.", "The Curie–Weiss temperature is much rougher than an ordering temperature, and can have the wrong sign where couplings compete.", "A coupling's neighbours are the number of such pairs that an atom of its first site has, on average.", "An element's sites are numbered as they come in the structure.", "The remaining notes are on the crystal's structure and ground state.", "r²SCAN can give a metal moments that are too large, or that the real one lacks, and can choose the wrong order."], "structure": {"cell": {"a": 4.478, "c": 17.079}, "sites": [["Sc", "1a", 0, 0, 0], ["Sc", "1b", 0, 0, 0.5], ["Sc", "2g", 0, 0, 0.2433], ["Sc", "4i", 0, 0.5, 0.1106], ["Sc", "4i", 0, 0.5, 0.3698], ["Ru", "1c", 0.5, 0.5, 0], ["Al", "1d", 0.5, 0.5, 0.5], ["Al", "2h", 0.5, 0.5, 0.2445]], "relaxed_in": "r²SCAN", "starting_structure": "a calculated one from the Alexandria database"}, "values": {"curie_temperature_K": 245, "mean_field_temperature_K": 325, "curie_weiss_temperature_K": 211, "model_keeps_the_order": true, "magnon_bandwidth_meV": 182, "mean_spins_with_what_they_induce_μB": {"Sc1": 1.07, "Sc2": 2.08, "Sc3": 1.72}, "chief_couplings": [{"pair": "Sc1–Sc3", "distance_Å": 4.16, "neighbours": 2, "spins": "opposed", "J_meV": -6.5}, {"pair": "Sc2–Sc3", "distance_Å": 4.38, "neighbours": 2, "spins": "opposed", "J_meV": -5.3}, {"pair": "Sc2–Sc2", "distance_Å": 4.48, "neighbours": 4, "spins": "parallel", "J_meV": 14.9}, {"pair": "Sc2–Sc2", "distance_Å": 6.33, "neighbours": 4, "spins": "parallel", "J_meV": 5.1}, {"pair": "Sc3–Sc3", "distance_Å": 4.48, "neighbours": 4, "spins": "parallel", "J_meV": 12.5}, {"pair": "Sc3–Sc3", "distance_Å": 6.33, "neighbours": 4, "spins": "parallel", "J_meV": 3.8}, {"pair": "Sc1–Sc1", "distance_Å": 6.33, "neighbours": 4, "spins": "parallel", "J_meV": 8.3}]}, "ground_state": {"method": "r²SCAN", "program": "dft", "energy_above_hull_meV_per_atom": 98, "magnetic_order": "ferrimagnetic"}, "notes_on_the_results": {"notes": ["In this calculation it is a metal. The moments on Sc5 (0.12 μB) and Ru (0.17 μB) count as induced, and not as spins.", "All of one atom's couplings add up to: Sc1 +67.9, Sc2 +87.6, Sc3 +86.7 meV. In such a sum each counts as positive where it favours this order. The model fades them out between 7 and 14 Å, and each sum is of the faded ones, though the chief couplings are given whole. In the model, parallel spins lie 17 meV per spin above this order, with the structure held.", "In the model this order is stable against every small turn, so no spiral, canting or other order lies lower.", "Pairs with the small moments of Sc1 carry 25% of the couplings. Such moments change their size as they turn, which the model leaves out, so the temperatures are rough. In a ferrimagnet the Curie–Weiss temperature describes only the susceptibility far above the transition, and says little about the transition itself.", "The magnons are from linear spin-wave theory without anisotropy, and the long waves' energy doesn't go as the square of their wavevector, so no stiffness is given for them. The higher magnons would be broadened by the electrons' spin flips."]}, "run_times": {"this_property": ["r²SCAN single point (16 atoms, 50 k-points, spin-polarised, light settings): 30 s on 4 vCPUs (Intel Xeon).", "r²SCAN single point with exchange couplings (16 atoms, 363 k-points, spin-polarised): 71 min on 16 vCPUs (Intel Xeon).", "UppASD, classical Heisenberg Monte Carlo temperature scan with the model's ground state and spin waves (4 spins and 260 couplings per cell, supercells of some thousands of spins): 30 s on 16 vCPUs (Intel Xeon).", "Together these used 19 vCPU-hours."]}}